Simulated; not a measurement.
{"formula": "Ag2HgSiTeSe3", "space_group": "Cm", "property": "Seebeck coefficient against doping and temperature", "of": {"carriers": "holes"}, "method": {"name": "Boltzmann equation at a constant relaxation time, on HSE06's bands with spin–orbit coupling, as our own script fitted them to its levels and r²SCAN's", "program": "The DFT code and BoltzTraP2 26.3.1", "known_error": "In our tests on 16 doped crystals with gaps under 1 eV in r²SCAN, it missed 66 measured coefficients by 20 μV/K in the median, and nine in ten by under 70."}, "notes": ["BoltzTraP2 interpolated the bands from 441 k-points that symmetry leaves distinct, and misses further points near the edges by about 1 meV.", "Each mass is that of one parabolic band with as many holes and the same conductivity or Seebeck coefficient. Those are of the holes alone, and count the undoped crystal's own among them.", "The values without an axis are for grains of all orientations side by side. In so low a symmetry the axes are the conductivity's principal ones, which are found anew at each doping and temperature.", "While one sign of carrier conducts, the coefficient depends on how the relaxation time changes with energy, and not on its length. The second set of values has scattering in proportion to the density of states, which in doped crystals missed measurements by more, nearly always falling short, and sometimes had the wrong sign.", "The highest power factor is sought among the dopings of 10¹⁷ to 10²¹ per cm³ that give the coefficient the carriers' own sign, and leave the Fermi level within 0.5 eV of the gap.", "Doping only moves the Fermi level in the static crystal's bands, which is crude at 10²¹ per cm³. Phonon drag and polarons are left out, and whether the crystal can be so doped or so heated isn't calculated.", "The remaining notes are on the crystal's structure and ground state.", "r²SCAN+rVV10 puts Cu's and Ag's filled d levels too high, so such a compound's gap is typically 0.6 to 1.1 eV too narrow, and can close."], "caution": "Some of these results are doubtful; see the notes after them.", "structure": {"cell": {"a": 8.509, "b": 8.251, "c": 7.282, "beta": 124.3}, "sites": [["Ag", "4b", 0, 0.2202, 0], ["Hg", "2a", 0.4348, 0, 0.4897], ["Si", "2a", 0.9454, 0, 0.4789], ["Te", "2a", 0.3035, 0, 0.7594], ["Se", "2a", 0.828, 0, 0.6915], ["Se", "4b", 0.3619, 0.2784, 0.2511]], "relaxed_in": "r²SCAN+rVV10", "starting_structure": "a calculated one from the Open Quantum Materials Database"}, "values": {"net_doping_per_cm3": [1e+18, 1e+19, 1e+20, 1e+21], "seebeck_coefficient_microvolt_per_K": {"300 K": [578, 382, 198, 48], "600 K": [664, 466, 271, 91], "900 K": [333, 502, 311, 122]}, "seebeck_coefficient_with_scattering_by_density_of_states_microvolt_per_K": {"300 K": [490, 296, 135, 35], "600 K": [560, 412, 224, 66], "900 K": [-476, 256, 268, 91]}, "seebeck_coefficient_by_axis_microvolt_per_K": {"best conducting": {"300 K": [580, 384, 200, 48], "600 K": [665, 467, 272, 89], "900 K": [469, 503, 308, 116]}, "second": {"300 K": [574, 378, 195, 49], "600 K": [662, 466, 271, 95], "900 K": [182, 502, 315, 130]}, "third": {"300 K": [569, 373, 190, 41], "600 K": [653, 459, 264, 99], "900 K": [-54, 499, 324, 158]}}, "conductivity_over_relaxation_time_1e18_per_ohm_m_s": {"300 K": [0.04, 0.4, 3.8, 31], "600 K": [0.035, 0.35, 3.4, 29], "900 K": [0.046, 0.31, 3.0, 26]}, "conductivity_over_relaxation_time_by_axis_1e18_per_ohm_m_s": {"best conducting": {"300 K": [0.088, 0.87, 8.4, 70], "600 K": [0.077, 0.77, 7.5, 64], "900 K": [0.089, 0.68, 6.7, 57]}, "second": {"300 K": [0.022, 0.22, 2.1, 17], "600 K": [0.019, 0.19, 1.9, 16], "900 K": [0.03, 0.17, 1.7, 15]}, "third": {"300 K": [0.011, 0.11, 0.98, 6.7], "600 K": [0.0085, 0.085, 0.82, 6.4], "900 K": [0.019, 0.076, 0.74, 6.5]}}, "undoped_seebeck_coefficient_microvolt_per_K": {"600 K": -424, "900 K": -287}, "undoped_seebeck_coefficient_with_scattering_by_density_of_states_microvolt_per_K": {"600 K": -653, "900 K": -423}, "undoped_seebeck_coefficient_by_axis_microvolt_per_K": {"best conducting": {"600 K": -238, "900 K": -157}, "second": {"600 K": -542, "900 K": -382}, "third": {"600 K": -618, "900 K": -411}}, "undoped_conductivity_over_relaxation_time_1e18_per_ohm_m_s": {"600 K": 0.0023, "900 K": 0.056}, "undoped_conductivity_over_relaxation_time_by_axis_1e18_per_ohm_m_s": {"best conducting": {"600 K": 0.0031, "900 K": 0.076}, "second": {"600 K": 0.002, "900 K": 0.049}, "third": {"600 K": 0.0018, "900 K": 0.042}}, "undoped_carriers_of_each_sign_per_cm3": {"600 K": 1.1e+16, "900 K": 3e+17}, "fermi_level_below_the_valence_band_top_eV": {"300 K": [-0.1, -0.04, 0.03, 0.17], "600 K": [-0.27, -0.15, -0.02, 0.16], "900 K": [-0.45, -0.28, -0.1, 0.14]}, "conductivity_mass_in_electron_masses": {"300 K": [0.7, 0.7, 0.73, 0.91], "600 K": [0.81, 0.81, 0.83, 0.98], "900 K": [0.92, 0.92, 0.93, 1.1]}, "seebeck_mass_in_electron_masses": {"300 K": [1.9, 1.9, 2.0, 1.6], "600 K": [1.9, 1.9, 1.9, 1.6], "900 K": [1.7, 1.7, 1.7, 1.5]}, "highest_power_factor_over_relaxation_time_1e10_W_per_m_K2_s": {"300 K": 17, "600 K": 32, "900 K": 44}, "doping_at_that_power_factor_per_cm3": {"300 K": 2e+20, "600 K": 3e+20, "900 K": 5e+20}, "seebeck_coefficient_at_that_power_factor_microvolt_per_K": {"300 K": 146, "600 K": 171, "900 K": 176}, "gap_of_these_bands_eV": 0.81}, "ground_state": {"method": "r²SCAN+rVV10", "program": "dft", "energy_above_hull_meV_per_atom": 51, "magnetic_order": "none"}, "notes_on_the_results": {"notes": ["The bands are r²SCAN's, corrected by a fit to HSE06's own levels at 39 k-points. Near the edges the fit misses a point that is left out of it by about 4 meV, on average.", "The bands have a gap of 0.81 eV, against a gap of 0.32 eV in r²SCAN with spin–orbit coupling. HSE06 was made self-consistent on a thin k-mesh, which can widen a narrow gap by about 0.05 eV.", "Within 0.3 eV of their top, the valence bands have maxima at Γ (one valley), at a point near k = (0.83, 0, −0.25) (2 valleys, in one spin–orbit branch) and at a point near k = (0.83, 0, −0.25) (2 valleys, in one spin–orbit branch, 0.04 eV lower). Here k is in the reciprocal axes of the conventional cell. Valleys with a barrier of under 15 meV between them count as one. Where the coupling parts the spins, a valley that is named for a point may lie beside it.", "The undoped crystal's own electrons and holes change the coefficient by 10 μV/K or more up to 10¹⁸ per cm³ at 900 K, and the second set's often at heavier doping and lower temperature too. Those values hang on the gap, and on giving electrons and holes the same relaxation time.", "The undoped values hang on the gap, and the coefficient above all on the assumption that electrons and holes have the same relaxation time. At 600 K they hold only for a perfect crystal, since a real one's defects can outnumber so few carriers. At 300 K the gap is too wide for the sums to give them.", "The remaining notes are on the crystal's structure and ground state.", "The crystal's relaxation moved far from the starting structure."]}, "run_times": {"this_property": ["r²SCAN single point, 2 runs (8 atoms): 6 s (45 k-points) and 19 s (180 k-points) on 4 vCPUs.", "r²SCAN single point with band energies (8 atoms, 120 k-points, bands at 195 k-points): 21 s on 16 vCPUs (AMD EPYC).", "r²SCAN single point with band energies (8 atoms, 120 k-points, bands at 15 k-points): 47 s on 4 vCPUs (Intel Xeon Platinum 8124M).", "r²SCAN+SOC single point with band energies, 9 runs (8 atoms, 100 k-points): from 15 s (bands at 8 k-points) to 54 s (bands at 96 k-points) on 16 vCPUs (AMD EPYC), summing to 4.6 min.", "Gaussian-process model of a hybrid's correction to the bands, 3 runs: 2 to 4 s each on 4 vCPUs (AMD EPYC), summing to 9 s.", "HSE06+SOC single point with band energies, 2 runs (8 atoms, 16 k-points, light settings): 2.3 min (bands at 13 k-points) and 2.7 min (bands at 18 k-points) on 16 vCPUs (AMD EPYC).", "BoltzTraP2, band interpolation and Boltzmann transport (8 atoms, 8 bands, 441 irreducible k-points): 30 s on 4 vCPUs (AMD EPYC).", "BoltzTraP2, band interpolation and search for valleys (8 atoms, 8 bands, 441 irreducible k-points): 26 s on 4 vCPUs (AMD EPYC).", "Together these used 2.8 vCPU-hours."]}}